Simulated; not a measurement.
{"formula": "Ba2CaPt2", "space_group": "P4/mbm", "property": "orbital make-up of the electronic states", "method": {"name": "r²SCAN, with Löwdin's projections of the states", "program": "our DFT code", "known_error": "In our tests on 61 crystals, our DFT code and VASP agreed within 0.05 eV on a centre and 1 point on a share nine times in ten, but another choice of orbitals often changes a share by 10 to 60% of itself, and typically moves a centre by 0.1 eV, or by 0.3 for an early metal's d and 0.7 for a metal's p."}, "notes": ["Our DFT code projects the states on free atoms' orbitals, made orthogonal by Löwdin's method, and our own script averages over energy, so counts and shares are approximate.", "A shell's centre is the mean energy of the middle 80% of its filled states, over all its element's atoms, and its marks are the means around their 10% and 90% points. Its count includes its share of the bonds, so a formally empty shell has one too.", "Energies are from the Fermi level, and states are counted down to −12 eV, or −17 for Ba 5p. A shell may have gaps between its marks, so its centre is a mean and needn't be a level. Weight in a distant band can pull a mark far out, and the centre too.", "Densities of states are of both spins, and are converged to about 5%, except beside narrow peaks and in dips. Those at the Fermi level are averaged over about 0.1 eV, so beside a steep edge they take in its tail.", "The rest of the states lies in shells that aren't named, such as most elements' outer s, or in no orbital, as between the atoms. Most metals' empty p shells aren't projected on, so their neighbours' counts and shares take in part of that weight.", "The empty d shells of Ba and Ca are projected on for the shares, and not for the counts.", "The d shells of Ba and Ca are wide enough to take in part of the neighbours' states, so their weight at the Fermi level can be too high.", "These states are calculated without spin–orbit coupling, which would split Ba 5p and Pt 5d."], "values": {"filled_shells": {"Ba 5p": {"electrons_per_atom": 6.0, "centre_eV": -13.62, "lower_mark_eV": -14.1, "upper_mark_eV": -13.3}, "Pt 5d": {"electrons_per_atom": 9.5, "centre_eV": -2.53, "lower_mark_eV": -3.0, "upper_mark_eV": -2.1}}, "states_at_the_fermi_level_per_eV_per_atom": 0.23, "mean_states_per_eV_per_atom_in_ranges_from_the_fermi_level": {"−1.5 to 0 eV": 0.27, "−0.3 to 0 eV": 0.4, "0 to 0.3 eV": 0.23, "0 to 1.5 eV": 0.69}, "shares_at_the_fermi_level_percent": {"Ba 5d": 41, "Ca 3d": 17, "Pt 5d": 8, "the rest": 34}, "states_at_the_fermi_level_per_eV_per_atom_of_its_element": {"Ba 5d": 0.23, "Ca 3d": 0.19, "Pt 5d": 0.047}}, "structure": {"cell": {"a": 8.336, "c": 4.399}, "sites": [["Ba", "4g", 0.1513, 0.6513, 0], ["Ca", "2b", 0, 0, 0.5], ["Pt", "4h", 0.3432, 0.8432, 0.5]], "relaxed_in": "r²SCAN", "starting_structure": "a calculated one from the Alexandria database"}, "ground_state": {"method": "r²SCAN", "program": "our DFT code", "energy_above_hull_meV_per_atom": 81, "magnetic_order": "none"}, "notes_on_the_results": {"notes": ["Within 1.5 eV of the Fermi level the density of states, per eV and atom and averaged over about 0.1 eV, is highest (1.28) at +1.40 eV. Unaveraged, it is under 0.002, as in a gap or a very light band, from about −1.70 to −1.15 eV."]}, "run_times": {"this_property": ["Our DFT code, r²SCAN single point with density of states, 2 runs (10 atoms, 200 k-points, 960-point k-mesh for the density of states): 15 to 36 s each on 16 vCPUs.", "Of these, the runs added for the analysis of the shells (methods run: r²SCAN) used 4.0 vCPU-minutes.", "Of these, the runs added for the analysis of the Fermi level (methods run: r²SCAN) used 9.6 vCPU-minutes.", "A calculation may also rest on runs that weren't added for it."]}}